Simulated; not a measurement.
{"material": "Al₀.₅Ga₀.₅N/GaN on Al₀.₅Ga₀.₅N(0001)", "family": "junctions of wurtzite nitrides and oxides", "design": {"substrate": "Al0.5Ga0.5N", "face": "0001", "first": "Al0.5Ga0.5N", "second": "GaN"}, "junction": "Al₀.₅Ga₀.₅N/GaN on Al₀.₅Ga₀.₅N(0001)", "substrate": "Al0.5Ga0.5N", "face": "0001", "method": "VASP. Each layer is strained to the substrate's lattice and relaxed in r²SCAN+rVV10. Its band edges are HSE06's, plus the shift that spin–orbit coupling gives the valence edge in r²SCAN. A superlattice of the two, relaxed in r²SCAN, lines them up. An alloy's conduction edge is the centre of its lowest unfolded valley.", "check_against_measurements": {"summary": "Against ten measured wurtzite junctions, all with GaN or ZnO as one side, changes in the barrier for holes were worse than predicting none. That comes from ScAlN on GaN, which missed a second-hand value (Jin et al., 2020, as quoted by Lonergan et al., 2026) by 0.79 eV. Our DFT code gives the same barrier within 0.01, and the cause is unchecked. Scandium was left out of these rules after that was seen. The other nine missed by 0.07 on average, where their measured barriers average only 0.11 and none is over 0.25, so they miss the bar too. Of four barriers for electrons, two came out at about half the measured value, and one at over twice it. Larger barriers are unchecked, and the gaps weren't scored.", "properties": {"barrier for electrons": {"bar": "missed, with only four measured junctions against the six needed, which were 0.18 eV off on barriers that average 0.33", "least_change_taken_as_resolved": "0.35 eV"}, "barrier for holes": {"bar": "missed, with an error in a change of 0.25 eV, or 0.09 without one junction with scandium, where predicting no change has 0.17 and the bar is half of that", "least_change_taken_as_resolved": "0.35 eV"}}, "failed": {"barrier for holes, counting one junction with scandium, which was then left out of the family": "an error in a change of 0.25 eV, against a bar of 0.09 and 0.17 for predicting no change"}}, "limits": "The atoms are at rest and the interfaces abrupt. Each layer is taken as coherent and uniform, whether or not it could be grown so. This method's gaps are mostly too small, by up to about 0.3 eV in cubic III–V compounds, 0.5 in cubic II–VI ones and 0.9 in ZnO, so it can close a narrow gap that is really open. On this polar face the layers' polarisation gives them fields. The barriers are the steps at the interfaces, without those. An alloy's small cell can split its top valence bands without any strain, which lifts its valence edge. The small cell also mixes the valleys, so the conduction edge can lie 0.3 eV above the cell's lowest level, and is then uncertain by about 0.1. The line-up is the mean over two cuts of the alloy's cell, of which the first is shown.", "definition": "A barrier is the step in energy that a carrier meets in passing from the first layer into the second, as the mean of the superlattice's two interfaces. For electrons it is the second layer's conduction edge less the first's, and for holes the first layer's valence edge less the second's.", "barriers_eV": {"HSE06": {"electrons": -0.576, "holes": -0.433}, "HSE06 with spin–orbit coupling": {"electrons": -0.576, "holes": -0.433}}, "alignment_as_calculated": "of type I, with both carriers in the second layer", "fields_along_0001_in_the_superlattices_layers_MV_per_cm": [2.0, -2.3], "first_layer": {"material": "Al0.5Ga0.5N", "cell": "one special quasirandom structure of 32 atoms", "unstrained_a_by_Vegards_law_A": 3.142, "mean_strain_in_plane_percent": 0.0, "strain_along_growth_axis_percent": 0.15, "mean_tensile_stress_in_plane_GPa": 0.3, "mean_bond_lengths_A": {"Al–N": 1.893, "Ga–N": 1.944}, "band_gap_eV": {"HSE06": 4.299, "HSE06 with spin–orbit coupling": 4.297}, "HSE06_valleys_above_conduction_edge_eV": {"Γ": [0.0], "U": [1.48, 1.49, 1.49], "K": [1.98], "M": [2.3, 2.32, 2.34]}, "r2SCAN_splitting_of_top_two_valence_bands_by_strain_and_the_cells_low_symmetry_eV": 0.024, "structure_before_relaxing": {"cell_A": [[6.284, 0.0, 0.0], [-3.142, 5.442, 0.0], [0.0, 0.0, 10.152]], "symbols": ["Al", "N", "Al", "N", "Ga", "N", "Ga", "N", "Al", "N", "Al", "N", "Ga", "N", "Ga", "N", "Al", "N", "Ga", "N", "Al", "N", "Ga", "N", "Ga", "N", "Al", "N", "Ga", "N", "Al", "N"], "positions_A": [[-0.0, 1.814, 1.269], [-0.0, 1.814, 3.172], [1.571, 0.907, 3.807], [1.571, 0.907, 0.634], [-0.0, 1.814, 6.345], [-0.0, 1.814, 8.248], [1.571, 0.907, 8.883], [1.571, 0.907, 5.71], [-1.571, 4.535, 1.269], [-1.571, 4.535, 3.172], [-0.0, 3.628, 3.807], [-0.0, 3.628, 0.634], [-1.571, 4.535, 6.345], [-1.571, 4.535, 8.248], [-0.0, 3.628, 8.883], [-0.0, 3.628, 5.71], [3.142, 1.814, 1.269], [3.142, 1.814, 3.172], [4.713, 0.907, 3.807], [4.713, 0.907, 0.634], [3.142, 1.814, 6.345], [3.142, 1.814, 8.248], [4.713, 0.907, 8.883], [4.713, 0.907, 5.71], [1.571, 4.535, 1.269], [1.571, 4.535, 3.172], [3.142, 3.628, 3.807], [3.142, 3.628, 0.634], [1.571, 4.535, 6.345], [1.571, 4.535, 8.248], [3.142, 3.628, 8.883], [3.142, 3.628, 5.71]]}, "structure_after_relaxing": {"cell_A": [[6.284, 0.0, 0.0], [-3.142, 5.442, 0.0], [0.0, 0.0, 10.167]], "symbols": ["Al", "N", "Al", "N", "Ga", "N", "Ga", "N", "Al", "N", "Al", "N", "Ga", "N", "Ga", "N", "Al", "N", "Ga", "N", "Al", "N", "Ga", "N", "Ga", "N", "Al", "N", "Ga", "N", "Al", "N"], "positions_A": [[0.003, 1.813, 1.282], [0.033, 1.831, 3.174], [1.575, 0.907, 3.775], [1.573, 0.905, 0.71], [0.009, 1.815, 6.326], [0.005, 1.814, 8.27], [1.578, 0.908, 8.913], [1.61, 0.925, 5.676], [-1.578, 4.533, 1.279], [-1.577, 4.535, 3.184], [-0.007, 3.627, 3.776], [-0.037, 3.609, 0.698], [-1.573, 4.536, 6.327], [-1.606, 4.519, 8.282], [-0.005, 3.63, 8.913], [-0.002, 3.63, 5.664], [3.139, 1.821, 1.272], [3.107, 1.838, 3.16], [4.708, 0.914, 3.797], [4.712, 0.948, 0.691], [3.134, 1.82, 6.333], [3.135, 1.855, 8.234], [4.705, 0.914, 8.898], [4.677, 0.927, 5.746], [1.58, 4.53, 1.274], [1.576, 4.497, 3.222], [3.148, 3.623, 3.791], [3.181, 3.605, 0.629], [1.575, 4.526, 6.337], [1.604, 4.513, 8.298], [3.146, 3.621, 8.898], [3.145, 3.586, 5.682]]}}, "second_layer": {"material": "GaN", "cell": "four atoms", "unstrained_a_by_Vegards_law_A": 3.182, "mean_strain_in_plane_percent": -1.26, "strain_along_growth_axis_percent": 0.61, "mean_tensile_stress_in_plane_GPa": -5.9, "mean_bond_lengths_A": {"Ga–N": 1.934}, "band_gap_eV": {"HSE06": 3.29, "HSE06 with spin–orbit coupling": 3.288}, "HSE06_valleys_above_conduction_edge_eV": {"Γ": [0.0], "U": [2.07, 2.07, 2.07], "K": [2.85], "M": [3.24, 3.24, 3.24]}, "r2SCAN_splitting_of_top_two_valence_bands_eV": 0.005, "structure_before_relaxing": {"cell_A": [[3.142, 0.0, 0.0], [-1.571, 2.721, 0.0], [0.0, 0.0, 5.22]], "symbols": ["Ga", "N", "Ga", "N"], "positions_A": [[-0.0, 1.814, 1.305], [-0.0, 1.814, 3.263], [1.571, 0.907, 3.915], [1.571, 0.907, 0.653]]}, "structure_after_relaxing": {"cell_A": [[3.142, 0.0, 0.0], [-1.571, 2.721, 0.0], [0.0, 0.0, 5.213]], "symbols": ["Ga", "N", "Ga", "N"], "positions_A": [[0.0, 1.814, 1.307], [-0.0, 1.814, 3.254], [1.571, 0.907, 3.914], [1.571, 0.907, 0.648]]}}, "superlattice_before_relaxing": {"cell_A": [[6.284, 0.0, 0.0], [-3.142, 5.442, 0.0], [0.0, 0.0, 30.889]], "symbols": ["Al", "N", "Al", "N", "Ga", "N", "Ga", "N", "Al", "N", "Al", "N", "Ga", "N", "Ga", "N", "Al", "N", "Ga", "N", "Al", "N", "Ga", "N", "Ga", "N", "Al", "N", "Ga", "N", "Al", "N", "Al", "N", "Al", "N", "Al", "N", "Al", "N", "Al", "N", "Ga", "N", "Ga", "N", "Al", "N", "Ga", "N", "Ga", "N", "Ga", "N", "Ga", "N", "Ga", "N", "Ga", "N", "Ga", "N", "Ga", "N", "Ga", "N", "Ga", "N", "Ga", "N", "Ga", "N", "Ga", "N", "Ga", "N", "Ga", "N", "Ga", "N", "Ga", "N", "Ga", "N", "Ga", "N", "Ga", "N", "Ga", "N", "Ga", "N", "Ga", "N", "Ga", "N"], "positions_A": [[0.003, 1.813, 1.282], [0.033, 1.831, 3.174], [1.575, 0.907, 3.775], [1.573, 0.905, 0.71], [0.009, 1.815, 6.326], [0.005, 1.814, 8.27], [1.578, 0.908, 8.913], [1.61, 0.925, 5.676], [-1.578, 4.533, 1.279], [-1.577, 4.535, 3.184], [-0.007, 3.627, 3.776], [-0.037, 3.609, 0.698], [-1.573, 4.536, 6.327], [-1.606, 4.519, 8.282], [-0.005, 3.63, 8.913], [-0.002, 3.63, 5.664], [3.139, 1.821, 1.272], [3.107, 1.838, 3.16], [4.708, 0.914, 3.797], [4.712, 0.948, 0.691], [3.134, 1.82, 6.333], [3.135, 1.855, 8.234], [4.705, 0.914, 8.898], [4.677, 0.927, 5.746], [1.58, 4.53, 1.274], [1.576, 4.497, 3.222], [3.148, 3.623, 3.791], [3.181, 3.605, 0.629], [1.575, 4.526, 6.337], [1.604, 4.513, 8.298], [3.146, 3.621, 8.898], [3.145, 3.586, 5.682], [0.003, 1.813, 11.449], [0.033, 1.831, 13.342], [1.575, 0.907, 13.943], [1.573, 0.905, 10.877], [-1.578, 4.533, 11.447], [-1.577, 4.535, 13.351], [-0.007, 3.627, 13.943], [-0.037, 3.609, 10.865], [3.139, 1.821, 11.439], [3.107, 1.838, 13.327], [4.708, 0.914, 13.964], [4.712, 0.948, 10.859], [1.58, 4.53, 11.441], [1.576, 4.497, 13.389], [3.148, 3.623, 13.958], [3.181, 3.605, 10.796], [0.0, 1.814, 16.558], [0.0, 1.814, 18.505], [1.571, 0.907, 19.165], [1.571, 0.907, 15.898], [0.0, 1.814, 21.771], [0.0, 1.814, 23.718], [1.571, 0.907, 24.377], [1.571, 0.907, 21.111], [0.0, 1.814, 26.984], [0.0, 1.814, 28.93], [1.571, 0.907, 29.59], [1.571, 0.907, 26.324], [-1.571, 4.535, 16.558], [-1.571, 4.535, 18.505], [-0.0, 3.628, 19.165], [0.0, 3.628, 15.898], [-1.571, 4.535, 21.771], [-1.571, 4.535, 23.718], [-0.0, 3.628, 24.377], [0.0, 3.628, 21.111], [-1.571, 4.535, 26.984], [-1.571, 4.535, 28.93], [-0.0, 3.628, 29.59], [0.0, 3.628, 26.324], [3.142, 1.814, 16.558], [3.142, 1.814, 18.505], [4.713, 0.907, 19.165], [4.713, 0.907, 15.898], [3.142, 1.814, 21.771], [3.142, 1.814, 23.718], [4.713, 0.907, 24.377], [4.713, 0.907, 21.111], [3.142, 1.814, 26.984], [3.142, 1.814, 28.93], [4.713, 0.907, 29.59], [4.713, 0.907, 26.324], [1.571, 4.535, 16.558], [1.571, 4.535, 18.505], [3.142, 3.628, 19.165], [3.142, 3.628, 15.898], [1.571, 4.535, 21.771], [1.571, 4.535, 23.718], [3.142, 3.628, 24.377], [3.142, 3.628, 21.111], [1.571, 4.535, 26.984], [1.571, 4.535, 28.93], [3.142, 3.628, 29.59], [3.142, 3.628, 26.324]]}, "superlattice_after_relaxing": {"cell_A": [[6.284, 0.0, 0.0], [-3.142, 5.442, 0.0], [0.0, 0.0, 30.889]], "symbols": ["Al", "N", "Al", "N", "Ga", "N", "Ga", "N", "Al", "N", "Al", "N", "Ga", "N", "Ga", "N", "Al", "N", "Ga", "N", "Al", "N", "Ga", "N", "Ga", "N", "Al", "N", "Ga", "N", "Al", "N", "Al", "N", "Al", "N", "Al", "N", "Al", "N", "Al", "N", "Ga", "N", "Ga", "N", "Al", "N", "Ga", "N", "Ga", "N", "Ga", "N", "Ga", "N", "Ga", "N", "Ga", "N", "Ga", "N", "Ga", "N", "Ga", "N", "Ga", "N", "Ga", "N", "Ga", "N", "Ga", "N", "Ga", "N", "Ga", "N", "Ga", "N", "Ga", "N", "Ga", "N", "Ga", "N", "Ga", "N", "Ga", "N", "Ga", "N", "Ga", "N", "Ga", "N"], "positions_A": [[0.004, 1.814, 1.268], [0.034, 1.833, 3.162], [1.575, 0.909, 3.774], [1.57, 0.905, 0.683], [0.01, 1.815, 6.33], [0.005, 1.814, 8.273], [1.578, 0.908, 8.924], [1.61, 0.926, 5.672], [-1.572, 4.537, 1.275], [-1.573, 4.536, 3.177], [-0.006, 3.627, 3.777], [-0.037, 3.609, 0.667], [-1.574, 4.536, 6.328], [-1.607, 4.519, 8.284], [-0.005, 3.63, 8.922], [-0.002, 3.629, 5.663], [3.138, 1.815, 1.262], [3.107, 1.836, 3.15], [4.708, 0.916, 3.796], [4.714, 0.948, 0.671], [3.134, 1.82, 6.335], [3.135, 1.856, 8.236], [4.705, 0.914, 8.909], [4.677, 0.927, 5.743], [1.572, 4.533, 1.273], [1.573, 4.498, 3.218], [3.149, 3.622, 3.784], [3.18, 3.61, 0.662], [1.575, 4.525, 6.341], [1.605, 4.513, 8.301], [3.146, 3.62, 8.907], [3.145, 3.585, 5.675], [0.003, 1.814, 11.464], [0.034, 1.834, 13.352], [1.571, 0.906, 13.96], [1.573, 0.905, 10.888], [-1.578, 4.532, 11.462], [-1.575, 4.533, 13.365], [-0.007, 3.625, 13.97], [-0.037, 3.609, 10.872], [3.139, 1.821, 11.459], [3.107, 1.839, 13.349], [4.712, 0.913, 13.982], [4.711, 0.948, 10.87], [1.579, 4.529, 11.458], [1.574, 4.494, 13.404], [3.148, 3.625, 13.979], [3.181, 3.604, 10.806], [0.009, 1.817, 16.545], [0.004, 1.815, 18.498], [1.571, 0.906, 19.156], [1.572, 0.906, 15.855], [-0.001, 1.814, 21.762], [-0.001, 1.814, 23.718], [1.571, 0.907, 24.373], [1.571, 0.906, 21.11], [0.001, 1.813, 26.984], [0.002, 1.813, 28.939], [1.571, 0.906, 29.603], [1.571, 0.908, 26.327], [-1.57, 4.536, 16.536], [-1.571, 4.536, 18.493], [-0.001, 3.628, 19.153], [-0.003, 3.627, 15.862], [-1.571, 4.534, 21.765], [-1.571, 4.534, 23.72], [0.001, 3.628, 24.376], [-0.0, 3.628, 21.107], [-1.571, 4.536, 26.982], [-1.57, 4.538, 28.935], [-0.004, 3.627, 29.598], [0.001, 3.628, 26.331], [3.133, 1.817, 16.547], [3.138, 1.815, 18.499], [4.713, 0.906, 19.145], [4.712, 0.909, 15.923], [3.143, 1.814, 21.762], [3.143, 1.814, 23.718], [4.713, 0.906, 24.376], [4.713, 0.907, 21.102], [3.141, 1.813, 26.985], [3.14, 1.813, 28.939], [4.713, 0.911, 29.6], [4.713, 0.906, 26.332], [1.57, 4.526, 16.541], [1.571, 4.531, 18.496], [3.143, 3.629, 19.152], [3.145, 3.626, 15.867], [1.571, 4.536, 21.762], [1.571, 4.535, 23.718], [3.141, 3.628, 24.376], [3.142, 3.628, 21.107], [1.571, 4.535, 26.991], [1.571, 4.536, 28.95], [3.147, 3.628, 29.597], [3.141, 3.628, 26.331]]}, "run_times": ["r²SCAN+rVV10 relaxation of a strained layer in VASP, 2 runs (4 to 32 atoms): 104 to 1,103 s each on 16 vCPUs (AMD EPYC, Intel Xeon).", "r²SCAN and HSE06 levels of a strained layer in VASP, 2 runs (4 to 32 atoms): 392 to 1,408 s each on 16 vCPUs (AMD EPYC).", "r²SCAN levels of a strained layer, without and with spin–orbit coupling, in VASP, 2 runs (4 to 32 atoms): 63 to 774 s each on 16 vCPUs (AMD EPYC).", "r²SCAN relaxation of the superlattice in VASP, 2 runs (96 atoms): 1,389 to 1,522 s each on 60 vCPUs (AMD EPYC, Intel Xeon)."]}